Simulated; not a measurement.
{"formula": "YSc4As5", "space_group": "Immm", "property": "relaxed structure and formation energy", "method": {"name": "r²SCAN", "program": "dft", "known_error": "On compounds other than oxides and halides in our tests, it missed measured formation enthalpies by 0.06 eV per atom and volumes by 1.6% on average. Its competing phases and elements may have used any of our builds. Put on one zero, their energies agreed within 0.13 meV per atom in nine of ten, but about one magnetic run in fifty ended in another state."}, "notes": ["A learned potential took the relaxation's first steps, and DFT finished it. No distortion of lower symmetry was looked for, except any that an order of spins or orbitals brings, so the crystal may be unstable against one.", "The hull is built from a list of measured and predicted phases of these elements, in the same method. Most of those were relaxed by a learned potential and then loosely by DFT, which in a few left the potential's cell as it was.", "In our tests the cohesive energies of 22 transition metals missed by 0.4 eV per atom on average, and a compound carries its elements' errors in proportion.", "The states at the Fermi level are averaged over about 0.1 eV.", "A label such as Sc1 counts that element's sites, in the structure's order.", "Our list of phases has no other structure of this formula, so none was compared."], "structure": {"cell": {"a": 3.922, "b": 5.567, "c": 19.594}, "sites": [["Y", "2a", 0, 0, 0], ["Sc", "4i", 0, 0, 0.2025], ["Sc", "4i", 0, 0, 0.3989], ["As", "2d", 0.5, 0, 0.5], ["As", "4j", 0.5, 0, 0.1059], ["As", "4j", 0.5, 0, 0.3006]], "relaxed_in": "r²SCAN", "before_relaxation": {"source": "a calculated one from the Alexandria database", "space_group": "Immm", "cell": {"a": 3.929, "b": 5.575, "c": 19.631}, "sites": [["Y", "2a", 0, 0, 0], ["Sc", "4i", 0, 0, 0.2027], ["Sc", "4i", 0, 0, 0.3991], ["As", "2d", 0.5, 0, 0.5], ["As", "4j", 0.5, 0, 0.106], ["As", "4j", 0.5, 0, 0.3007]]}}, "values": {"formation_energy_eV_per_atom": -1.617, "energy_above_hull_meV_per_atom": 21, "cohesive_energy_eV_per_atom": 5.08, "band_gap_eV": 0.0, "states_at_fermi_level_per_eV_per_atom": 0.1, "unenhanced_sommerfeld_coefficient_mJ_per_K2_per_mol_of_atoms": 0.24, "density_g_per_cm3": 4.99, "volume_Å3_per_atom": 21.39, "magnetic_order": "none", "dimensions_of_bonding": 3, "is_polar": false, "nearest_neighbours_Å": {"Sc–As": 2.73, "Y–As": 2.78}, "neighbours": {"Y": "6 As (2 at 2.78 and 4 at 2.85 Å) [YAs₆ octahedron, angles 87 to 93°]", "Sc1": "6 As (2 at 2.73, 2 at 2.75 and 2 at 2.78 Å) [ScAs₆ octahedron]", "Sc2": "6 As (2 at 2.75 and 4 at 2.79 Å) [ScAs₆ octahedron]", "As1": "2 Y at 2.78 Å and 4 Sc at 2.79 Å", "As2": "4 Sc (2 at 2.73 and 2 at 2.79 Å) and 2 Y at 2.85 Å", "As3": "6 Sc (4 at 2.75 and 2 at 2.78 Å)"}, "shortest_distances_of_other_pairs_Å": {"Sc–Sc": 3.85, "Y–Y": 3.92, "Y–Sc": 3.94}, "lowest_mixture_of_other_formulas": [{"formula": "ScAs", "space_group": "Fm-3m", "share_of_atoms": 0.8, "formation_energy_eV_per_atom": -1.593, "structure_is_from": "the Materials Project"}, {"formula": "YAs", "space_group": "Fm-3m", "share_of_atoms": 0.2, "formation_energy_eV_per_atom": -1.816, "structure_is_from": "the Materials Project"}], "energy_above_that_mixture_meV_per_atom": 21}, "notes_on_the_results": {"notes": ["Through its 6 As, Y shares edges with 2 Y and 10 Sc, and corners with 2 Y (Y–As–Y 180°) and 4 Sc. Through its 6 As, Sc1 shares edges with 1 Y and 11 Sc, and corners with 2 Y and 4 Sc (Sc–As–Sc 177 to 180°). Through its 6 As, Sc2 shares edges with 4 Y and 8 Sc, and corners with 6 Sc (Sc–As–Sc 176 to 180°).", "The formation energy is relative to hcp Y (ferromagnetic in r²SCAN, unlike the real metal; the moments lower that metal by about 40 meV per Y atom), hcp Sc (ferromagnetic in r²SCAN, unlike the real metal; the moments lower that metal by about 40 meV per Sc atom) and black As (not its usual form).", "No lower state came from starting with parallel spins.", "Its electrons could fill whole bands, but these overlap the next by at least 1.02 eV."]}, "run_times": {"relaxation_and_ground_state": ["The learned potential PET-MAD, first guess at the structure, which DFT may not use (10 atoms): 13 s on 4 vCPUs (AMD EPYC).", "r²SCAN single point, 5 runs (10 atoms): from 9 s (40 k-points, spin-polarised) to 20 s (400 k-points) on 4 vCPUs (AMD EPYC), summing to 73 s.", "r²SCAN relaxation (10 atoms, 240 k-points, 4 steps): 11 s on 16 vCPUs (AMD EPYC).", "r²SCAN single point with band energies (10 atoms, 240 k-points, bands at 176 k-points): 12 s on 16 vCPUs (AMD EPYC).", "Together these used 12 vCPU-minutes."]}}